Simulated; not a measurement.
{"fragment": "Mo(cyclo[CCHCHCHCH])", "formula": "MoC5H4", "face": "Mo(110)", "about": "Part of a network of reactions for the thermal atomic layer deposition of Mo on itself. The slab was cut from the crystal at rev-vdW-DF2's lattice (a = 3.149 Å), and is 6.7 Å thick, with its lowest 50% of atoms held. In rev-vdW-DF2's tests of this slab with Cl, CO and an adatom, a finer k-mesh than the energies' moved an energy of adsorption by up to 0.03 eV (1.5%), a wider cell (where the site was the same) by 0.02 eV (0.8%), and more held layers by 0.02 eV (0.9%), where the percentages are of those energies' mean size. ", "method": "Plane-wave PAW DFT. rev-vdW-DF2 made the structures and vibrations, from starts that learned potentials proposed, and r²SCAN+rVV10, optB88-vdW and RPBE are single points on those structures. optB88-vdW is close kin to rev-vdW-DF2, so their agreement shows little, and RPBE has no dispersion, so it binds large fragments too weakly. A star marks what is adsorbed. Each fragment is alone in its cell on a clean face, where a film that grows is crowded and rough. Energies are electronic, with no zero-point energy unless they say so. The slab is Mo64, with its lowest 32 atoms held, in a cell of 1.12 nm² by 22.5 Å, with a dipole correction. Its k-mesh is 2×2 shifted for structures and 3×3 for energies, which are extrapolated from a Gaussian smearing of 0.2 eV. Each energy had a search for lower electronic states. rev-vdW-DF2's also tested for a magnet, and the other methods have spin only where it found one. Free molecules and solids were relaxed in rev-vdW-DF2 too, in cells and meshes of their own, and each method has one cutoff for them and the slab. Atoms count as bonded within 1.22 times the sum of their covalent radii plus 0.1 Å, and hollows of different stacking aren't told apart. Wavenumbers are with the slab held still, so by the reduced mass the stretch of a bond to one of its atoms is too low, by up to about half where that atom is much the lighter.", "search": "The learned potential PET-MAD relaxed 112 starts, which were made by docking it at random sites. It then tried 96 changes to the lowest. Another learned potential relaxed 144 more starts. DFT relaxed 5 of the proposed structures.", "known_errors": ["Against 9 binding energies of H, O and small molecules on Ru, Rh and Ir, derived from measurements, the mean absolute error was 0.33 eV (29% of the mean size) in rev-vdW-DF2, 0.49 (43%) in r²SCAN+rVV10, 0.33 (29%) in optB88-vdW and 0.29 (25%) in RPBE. In rev-vdW-DF2, all of them were too strong. RPBE's error is mostly that of NH₃ and two alkanes, which it binds too weakly or not at all. In rev-vdW-DF2, 7 differences between them of over 0.2 eV (0.61 on average) were 25% off, and 100% had the right sign. So rev-vdW-DF2 missed our pass mark (0.2 eV and 25%, with differences under 50% off and 85% right in sign). Trends between faces are barely tested. No measured case had a halogen, a precursor or a large ligand, or was on Mo or a compound.", "In all 26 whole reactions that were checked against tabulated enthalpies (of metal halides, carbonyls and RuO₄), all four methods put the way from the gaseous precursor to the film too far uphill, by a mean 1.6 to 1.9 eV a molecule (47% to 57% of the mean size). Their spread doesn't show this error, and how it's shared among the steps is unknown.", "A random 75 early fragments were searched again, about three times as hard and from another seed. In rev-vdW-DF2 that found a state over 0.1 eV lower (3% of a mean formation energy) in 6 of them, by at most 0.8 eV. The larger ones among them had had about 50 to 65 starts on PET-MAD, where later ones have 112."], "first_starts_that_became_something_else_on_PET-MAD": {"Mo(cyclo[CCCHCHCH])* + H*": 4}, "formation_energy_eV": {"reaction": "Mo(solid) + 5 CH4(g) → Mo(cyclo[CCHCHCHCH])* + 8 H2(g)", "rev-vdW-DF2": 5.07, "r²SCAN+rVV10": 5.72, "optB88-vdW": 5.11, "RPBE": 6.75, "range": "1.68 eV, 30% of their mean size (0.65 eV without RPBE)", "signs": "agree"}, "in_rev-vdW-DF2": {"bonded": "Mo to 4 Mo; C to 1 Mo (×3); C to 2 Mo (×2)", "bonds_to_the_slab_Å": {"Mo1–Mo(s)": [2.44, 2.44, 2.7, 3.19], "C2–Mo(s)": [2.16], "C3–Mo(s)": [2.47, 2.59], "C5–Mo(s)": [2.25], "C7–Mo(s)": [2.39], "C9–Mo(s)": [2.42, 2.5]}, "own_bonds_Å": {"Mo1–C2": 2.13, "C2–C3": 1.48, "C3–C5": 1.46, "C5–C7": 1.48, "C2–C9": 1.48, "C7–C9": 1.48}, "bader_charge_e": -0.98, "bader_charges_e": {"Mo1": 0.27, "C2": -0.46, "C3": -0.23, "C5": -0.21, "C7": -0.25, "C9": -0.25}, "work_function_eV": {"clean": 4.84, "with_it": 4.22}, "d_band_centre_of_the_bonded_atoms_when_clean_eV": -0.21, "largest_move_of_a_slab_atom_Å": 0.11, "wavenumbers_cm-1": "67 99 115 209 220 233 235 274 389 545 597 701 705 752 759 829 856 912 923 958 1004 1086 1183 1189 1252 1271 2951 3032 3045 3072", "poses_and_their_eV_above_it_on_the_structures_mesh": [["Mo to 4 Mo; C to 1 Mo (×3); C to 2 Mo (×2)", 0.0], ["Mo to 4 Mo; C to 2 Mo; C to 1 Mo (×4)", 0.05], ["Mo to 4 Mo; C to 2 Mo (×3); C to 1 Mo (×2)", 0.06], ["Mo to 4 Mo; C to 2 Mo (×2); C to 1 Mo (×3)", 0.09], ["Mo to 3 Mo; C to 1 Mo (×2); C to 3 Mo; C to 2 Mo (×2)", 0.28]], "structure_Å": "Mo1 0.00 0.00 1.93; C2 1.65 -1.31 2.26; C3 1.59 -2.77 2.10; H4 0.70 -3.34 2.42; C5 2.93 -3.36 2.19; H6 3.12 -4.26 2.77; C7 3.90 -2.24 2.15; H8 4.81 -2.28 2.75; C9 3.09 -0.99 2.13; H10 3.48 -0.05 2.53; Mo(s) -1.13 -1.09 0.08; Mo(s) -2.10 1.48 0.04; Mo(s) 1.63 -1.13 0.10; Mo(s) 0.68 1.44 0.08; Mo(s) 2.50 -3.73 0.01; Mo(s) 4.31 -1.17 0.05"}, "notes_on_the_results": {"doubts": ["It has a ring that lies on the slab, and holds its Mo by only one carbon, so it's well on the way to splitting."]}, "run_times": ["a search for a fragment's poses with the learned potential PET-MAD (74 atoms): 469 s on 16 vCPUs (AMD EPYC).", "relaxations with a learned potential, and not DFT (74 atoms): 22 s on one shared H100.", "rev-vdW-DF2 relaxation of a slab, 6 runs (64 to 74 atoms): 29 to 190 s each on 16 vCPUs (AMD EPYC).", "rev-vdW-DF2 single point on a slab, with a search for lower electronic states, 4 runs (64 to 74 atoms): 19 to 351 s each on 16 vCPUs (AMD EPYC).", "r²SCAN+rVV10 single point on a slab, with a search for lower electronic states, 2 runs (64 to 74 atoms): 123 to 224 s each on 16 vCPUs (AMD EPYC).", "optB88-vdW single point on a slab, with a search for lower electronic states, 2 runs (64 to 74 atoms): 37 to 44 s each on 16 vCPUs (AMD EPYC).", "RPBE single point on a slab, with a search for lower electronic states, 2 runs (64 to 74 atoms): 32 to 50 s each on 16 vCPUs (AMD EPYC).", "rev-vdW-DF2 force constants of an adsorbate by finite differences in the DFT code, 2 runs (74 atoms): 495 to 513 s each on 16 vCPUs (AMD EPYC)."]}